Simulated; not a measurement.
{"formula": "Eu3As2S8", "space_group": "R-3c", "property": "Bader charges", "method": {"name": "r²SCAN+rVV10, with Bader's analysis of the density", "program": "our DFT code", "known_error": "In our tests on over 100 crystals, our DFT code's and VASP's mean charges of an element differed by 0.01 e in the median, and by about 0.3 e at most, in perchlorates, where our DFT code's match a calculation with all the electrons."}, "notes": ["A Bader charge is not an oxidation state: in a salt it's usually smaller, and in an alloy it also counts how the atoms share the space.", "Our own script averages the atoms' charges, and gives any maximum of the density on a bond between two like atoms of a non-metal or metalloid to those atoms.", "The remaining notes are on the crystal's structure and ground state.", "r²SCAN can make the volume of a compound of divalent Eu 5% too small.", "r²SCAN puts europium's filled 4f states too high, so the real gap may be much wider than r²SCAN's.", "r²SCAN+rVV10 can choose the wrong magnetic order, or give one to a crystal that really has none."], "caution": "The crystal's structure or ground state is in some doubt; see the notes after the results.", "structure": {"cell": {"a": 9.078, "c": 27.301}, "sites": [["Eu", "18e", 0.3216, 0, 0.25], ["As", "12c", 0, 0, 0.1599], ["S", "12c", 0, 0, 0.0788], ["S", "36f", 0.0369, 0.2435, 0.6858]], "relaxed_in": "r²SCAN+rVV10", "starting_structure": "a measured one from the Crystallography Open Database"}, "values": {"mean_charges_e": {"Eu": 1.58, "As": 1.13, "S": -0.88}, "mean_basin_volumes_Å3": {"Eu": 20.4, "As": 13.9, "S": 29.5}}, "ground_state": {"method": "r²SCAN+rVV10", "program": "our DFT code", "energy_above_hull_meV_per_atom": 39, "magnetic_order": "antiferromagnetic", "kind_of_order_is_decided_in_this_method": false}, "notes_on_the_results": {"notes": ["The remaining notes are on the crystal's structure and ground state.", "Its volume ends 5% smaller than in the measured structure from which it began, which is beyond the usual error.", "The magnetic order is undecided, since the lowest states are too close to rank with confidence.", "The gap depends on the order: in r²SCAN+rVV10 and on the same k-points, another state, with a net moment of 7.0 μB per formula unit, has a gap that is 0.07 eV narrower."]}, "run_times": {"this_property": ["Our DFT code, r²SCAN+rVV10 single point with Bader charges (26 atoms, 4×4×4 k-mesh, spin-polarised): 1.9 min on 16 vCPUs (AMD EPYC)."]}}